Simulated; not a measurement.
{"formula": "ScPdIn2", "space_group": "I4/mmm", "property": "electric field gradients and quadrupole couplings", "method": {"name": "r²SCAN", "program": "our DFT code", "known_error": "In our tests on 74 crystals, 83 quadrupole couplings of various elements lay typically 10% from the measured ones, and within 25% four times in five, though small ones can be far off."}, "notes": ["The gradients are for atoms at rest. Vzz is the tensor's principal value of largest size. A coupling is the size of eQVzz/h, for the isotope's tabulated quadrupole moment Q (Stone, IAEA, INDC(NDS)-0833, 2021). A site's number counts its element's sites in the structure's order.", "Spin–orbit coupling is left out, which can move the gradients at and beside In. In our tests it moved some heavy elements' by next to nothing, and Bi's in Bi₂Se₃ by over half.", "The gradient at Pd is what is left of large parts that cancel. In our repeats of gradients over 0.3 × 10²¹ V/m² that passed our other checks, our DFT code's and VASP's sizes differed by over a quarter at 3 of 36 sites of Pd and 12 of 55 of Pt."], "caution": "Some of these results are doubtful; see the notes after them.", "structure": {"cell": {"a": 4.517, "c": 15.84}, "sites": [["Sc", "4e", 0, 0, 0.1372], ["Pd", "4d", 0, 0.5, 0.25], ["In", "4c", 0, 0.5, 0], ["In", "4e", 0, 0, 0.3515]], "relaxed_in": "r²SCAN", "starting_structure": "a calculated one from the Alexandria database"}, "values": {"sites": {"Sc": {"Vzz_1e21_V_per_m2": 0.06, "asymmetry": 0.0, "isotope": "45Sc", "quadrupole_coupling_size_MHz": 0.299, "highest_NQR_line_MHz": 0.064}, "Pd": {"Vzz_1e21_V_per_m2": 1.98, "asymmetry": 0.0, "isotope": "105Pd", "quadrupole_coupling_size_MHz": 31.6, "highest_NQR_line_MHz": 9.47}, "In1": {"Vzz_1e21_V_per_m2": 9.38, "asymmetry": 0.6, "Vzz_axis": "at right angles to c", "isotope": "115In", "quadrupole_coupling_size_MHz": 175, "highest_NQR_line_MHz": 28.3}, "In2": {"Vzz_1e21_V_per_m2": 6.06, "asymmetry": 0.0, "Vzz_axis": "along c", "isotope": "115In", "quadrupole_coupling_size_MHz": 113, "highest_NQR_line_MHz": 18.8}}}, "ground_state": {"method": "r²SCAN", "program": "our DFT code", "energy_above_hull_meV_per_atom": 55, "magnetic_order": "none"}, "notes_on_the_results": {"notes": ["By Löwdin's projections, In1's p orbital along the axis of Vzz holds 0.60 electrons, and the two across it 0.77 each on average; In2's p orbital along the axis of Vzz holds 0.70 electrons, and the two across it 0.81 each on average. These counts move charge from anions to cations, so they compare only between sites with like neighbours, and to about 0.03 electron. In our tests an imbalance of under 0.2 electron followed the gradient poorly.", "At Sc and Pd, a coarser mesh of k-points may change the gradient by up to a quarter, or by 0.04 × 10²¹ V/m² where it is small.", "The remaining notes are on the crystal's structure and ground state.", "The crystal lies 55 meV per atom above another structure of this formula, one built by analogy with a form of TbPdIn₂, in space group I4mm."]}, "run_times": {"this_property": ["Our DFT code, r²SCAN single point with electric field gradients (8 atoms, 2,700 k-points): 13 s on 16 vCPUs (Intel Xeon).", "Our DFT code, r²SCAN single point with electric field gradients (8 atoms, 1,125 k-points): 32 s on 4 vCPUs (Intel Xeon).", "Our DFT code, r²SCAN single point (8 atoms, 512 k-points): 41 s on 4 vCPUs (Intel Xeon).", "Together these used 8.3 vCPU-minutes."]}}